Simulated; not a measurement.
{"material": "amorphous SiO₂/largely crystalline HfO₂ with an oxide layer of 50% Ca and 50% Sr", "family": "dipole layers between amorphous silica and largely crystalline hafnia", "design": {"dopant": "Sr", "codopant": "Ca", "share": 50}, "added_cations_1e14_per_cm2": {"Ca": 3.63, "Sr": 3.63}, "method": "Learned potentials made this structure. NEP89 quenched the two films, and PET-MAD relaxed them, and then, with every mass set to 25 u, melted the middle of the stack at 5000 K, held it at 3200 K for 4.5 ps, cooled it to 1400 K in 9 ps and then to 100 K, and relaxed it. r²SCAN at 500 eV (PAW, Γ point, dipole correction) then relaxed it for up to 12 steps, towards 0.12 eV/Å. Atoms tagged 0 stayed where the potentials put them, and those tagged 2 moved as one body. The undoped stacks' and crystalline oxides' values were calculated beforehand in the DFT code, with the same PAW files. A threshold shift is the vacuum step of a blank, which is the same stack with a layer of HfO₂, less this stack's.", "check_against_measurements": "This method missed its check: for six elements, differences between mean shifts were 0.32 V off, where 0.25 was allowed and predicting no change gives 0.44. That supports a large change's direction, and not its size. The other quantities are unchecked. No measured shift was compared for Ca. Measured with Sr alone, in other stacks: the most negative of five caps of unknown dose (Kirsch et al., Applied Physics Letters, 2008), whose shifts were 0.25 to 0.6 V in size (Sivasubramani et al., VLSI Symposium 2007).", "limits": "There is no silicon channel, gate metal or fixed charge, and the layer was put at the interface by hand. The potentials have no explicit long-range electrostatics. PET-MAD's energies favour large dipoles more than r²SCAN's do, so it probably exaggerates differences between layers. The slab's free faces can set its gap. The melt's height is fixed by an assumed volume for each oxide, which the added thickness mostly repeats.", "note": "This is one small glass. Its step scatters from glass to glass by 0.6 to 1.2 V, depending on the layer, so only the mean of many is a prediction. A state's shares are as the DFT code divides it among the atoms, and another division would give other shares.", "zero_of_the_shifts": "The blank only adds HfO₂ to HfO₂, which should shift nothing, yet its vacuum step lies 0.26 ± 0.05 V from that of the stack with no layer, for an unknown cause. So the zero of these shifts is unsure by about that much, and those from the blank were mostly more negative than the measured ones.", "threshold_shift_of_all_cells_V": {"mean": -1.178, "standard_error": 0.075, "cells": 127, "mean_from_the_stack_with_no_layer": -0.917}, "r2SCAN": {"vacuum_step_hafnia_less_silica_eV": -1.022, "slab_gap_eV": 3.715, "highest_filled_state_shares": {"O": 0.96, "Si": 0.02, "Hf": 0.01, "Sr": 0.01, "Ca": 0.01}, "lowest_empty_state_shares": {"O": 0.43, "Si": 0.0, "Hf": 0.57, "Sr": 0.0, "Ca": 0.0}, "threshold_shift_V": -0.653, "largest_force_left_eV_per_angstrom": 0.118, "dopants": {"Ca": {"effective_coordination_number": 4.67, "oxygen_bond_angstrom": 2.333, "share_of_its_oxygens_on_Si": 0.64, "share_of_its_oxygens_on_Hf": 0.43}, "Sr": {"effective_coordination_number": 5.58, "oxygen_bond_angstrom": 2.535, "share_of_its_oxygens_on_Si": 0.79, "share_of_its_oxygens_on_Hf": 0.26}}, "Si_O_Si_bridges": 41, "oxygens_on_one_Si": 14, "O_O_bonds": 0}, "structure_from_the_learned_potentials": {"cell_angstrom": [10.5, 10.5, 29.0], "elements": "O O O Si O O O Si Si Si O O O O Si O O O O O O O O O O Si Si O O O Si Si O Si O O Si O O O Si Si Si O Si O O Si O O O O O O O O Si O Si O O Si Si O Si O Si Si O Si O O O Hf O O Hf O O Hf O O O Hf O O Hf Hf Hf O O Hf Hf O O O Hf Hf O O O O O O O Hf O Hf Hf Hf O O O O O O O Hf O O Hf O O Hf O Hf O O O Hf Hf O Hf O O O O O O O O Hf Hf O Sr Ca Ca Sr O O Sr O Ca O Sr O O O Ca O", "tags": "1001110110101101100000101001101011100010000010100111001000101100001101112212211111121222211122112122221221111212122211112211211111112121122221211111111111111111", "positions_angstrom": [[7.58, 3.087, 16.651], [8.244, 7.063, 5.207], [1.873, 1.411, 7.026], [4.058, 0.906, 13.433], [3.178, 5.932, 12.918], [2.332, 6.337, 10.26], [1.326, 9.439, 7.295], [6.421, 5.551, 10.337], [10.008, 2.7, 9.695], [7.905, 9.722, 8.502], [0.37, 1.136, 12.86], [9.821, 8.393, 6.485], [7.203, 5.346, 11.767], [3.404, 2.368, 13.566], [4.308, 3.884, 6.415], [3.35, 0.413, 11.95], [8.243, 0.503, 12.804], [9.495, 9.501, 8.832], [7.973, 9.884, 5.291], [5.726, 4.216, 5.692], [7.394, 2.097, 5.559], [3.8, 10.243, 7.52], [9.912, 2.266, 15.89], [7.485, 3.846, 7.608], [7.521, 6.04, 9.264], [7.238, 3.66, 5.996], [0.405, 1.994, 6.775], [0.765, 3.362, 10.374], [5.795, 4.096, 10.028], [1.698, 5.361, 7.762], [6.284, 8.352, 10.83], [2.68, 9.256, 8.143], [3.525, 3.636, 10.781], [3.418, 9.504, 11.172], [9.272, 1.706, 10.75], [7.784, 0.582, 7.621], [1.443, 4.853, 6.231], [3.001, 4.612, 5.721], [5.673, 1.077, 13.188], [8.394, 4.509, 5.217], [8.338, 4.94, 8.466], [3.43, 1.327, 7.416], [1.965, 6.646, 8.701], [0.536, 7.417, 8.758], [7.304, 6.538, 12.997], [4.382, 4.26, 8.019], [9.054, 4.058, 9.576], [0.031, 8.687, 7.888], [7.431, 8.528, 7.464], [2.645, 9.634, 9.745], [3.58, 10.349, 14.519], [6.544, 9.345, 14.378], [0.649, 3.451, 6.138], [0.347, 5.81, 5.428], [7.047, 9.375, 9.817], [4.195, 2.248, 6.328], [9.213, 5.822, 5.743], [9.158, 5.789, 7.37], [9.398, 1.65, 12.445], [9.852, 1.128, 5.895], [2.749, 8.324, 12.04], [8.426, 1.766, 16.199], [8.248, 0.815, 6.068], [3.086, 7.684, 8.082], [8.273, 8.459, 6.048], [10.147, 2.132, 8.171], [2.241, 6.736, 11.884], [4.312, 3.44, 9.438], [3.798, 1.894, 8.888], [6.981, 0.272, 13.805], [5.007, 9.223, 11.257], [5.547, 6.925, 10.392], [9.069, 1.102, 21.517], [5.146, 9.938, 22.218], [5.089, 1.117, 17.783], [3.872, 2.796, 23.416], [5.345, 6.259, 21.906], [7.643, 9.585, 19.473], [1.593, 6.696, 20.053], [3.449, 4.24, 19.377], [4.22, 6.166, 15.986], [0.8, 6.075, 15.759], [8.468, 0.618, 17.358], [2.765, 7.821, 23.162], [10.308, 10.217, 19.526], [0.977, 4.472, 21.723], [5.239, 2.725, 21.875], [7.699, 1.059, 23.054], [0.308, 6.468, 21.705], [9.963, 4.549, 17.614], [2.445, 9.896, 19.016], [8.577, 0.835, 19.322], [2.525, 4.474, 23.025], [3.326, 9.776, 23.611], [8.897, 3.894, 21.254], [9.39, 8.03, 21.1], [10.407, 2.67, 21.982], [0.905, 2.769, 17.657], [5.944, 8.207, 22.707], [6.794, 6.046, 23.403], [3.731, 4.379, 21.38], [6.26, 4.444, 21.498], [1.861, 3.314, 15.873], [8.659, 9.58, 23.016], [1.071, 8.416, 22.253], [2.493, 5.148, 16.045], [0.592, 9.373, 15.688], [3.386, 8.102, 19.363], [8.68, 4.159, 19.182], [7.92, 7.68, 22.577], [7.132, 7.344, 17.602], [9.068, 2.728, 23.535], [10.02, 2.49, 19.255], [1.394, 2.804, 23.588], [1.496, 6.23, 23.466], [1.049, 0.813, 22.047], [4.511, 4.201, 17.607], [8.189, 7.692, 19.248], [2.375, 2.508, 19.139], [4.448, 6.141, 19.501], [10.156, 9.909, 21.454], [3.799, 7.849, 21.504], [9.855, 7.997, 18.034], [3.824, 0.822, 19.333], [6.083, 0.116, 23.793], [5.427, 6.256, 17.661], [4.764, 9.696, 20.079], [4.849, 2.742, 19.786], [9.552, 5.96, 19.74], [0.528, 6.346, 18.276], [6.026, 2.926, 17.986], [6.011, 6.257, 13.844], [7.831, 4.372, 22.901], [7.05, 6.996, 20.833], [6.362, 0.997, 21.489], [1.964, 7.749, 17.77], [9.16, 3.133, 13.094], [6.593, 2.811, 23.384], [9.224, 6.105, 22.913], [3.749, 0.999, 21.54], [3.95, 6.087, 23.424], [0.828, 9.476, 17.629], [2.624, 1.195, 23.186], [7.424, 2.456, 19.358], [6.363, 9.648, 16.91], [2.042, 2.231, 11.682], [1.388, 0.949, 14.931], [4.397, 7.972, 14.216], [7.289, 7.911, 12.033], [4.642, 8.114, 17.836], [9.792, 5.033, 11.707], [1.28, 0.919, 17.246], [10.469, 7.735, 14.321], [2.015, 4.871, 18.005], [4.838, 4.206, 12.823], [6.892, 4.864, 18.498], [8.721, 6.294, 13.733], [7.424, 1.108, 15.137], [9.454, 4.433, 15.221], [0.73, 6.756, 12.406]]}, "structure_after_r2SCAN": {"cell_angstrom": [10.5, 10.5, 29.0], "elements": "O O O Si O O O Si Si Si O O O O Si O O O O O O O O O O Si Si O O O Si Si O Si O O Si O O O Si Si Si O Si O O Si O O O O O O O O Si O Si O O Si Si O Si O Si Si O Si O O O Hf O O Hf O O Hf O O O Hf O O Hf Hf Hf O O Hf Hf O O O Hf Hf O O O O O O O Hf O Hf Hf Hf O O O O O O O Hf O O Hf O O Hf O Hf O O O Hf Hf O Hf O O O O O O O O Hf Hf O Sr Ca Ca Sr O O Sr O Ca O Sr O O O Ca O", "tags": "1001110110101101100000101001101011100010000010100111001000101100001101112212211111121222211122112122221221111212122211112211211111112121122221211111111111111111", "positions_angstrom": [[6.452, 3.487, 16.405], [8.244, 7.063, 5.207], [1.873, 1.411, 7.026], [3.846, 0.89, 13.454], [3.107, 5.842, 12.851], [2.288, 6.287, 10.249], [1.326, 9.439, 7.295], [6.335, 5.634, 10.273], [9.999, 2.735, 9.674], [7.905, 9.722, 8.502], [0.185, 1.291, 12.894], [9.821, 8.393, 6.485], [7.078, 5.498, 11.721], [3.129, 2.318, 13.68], [4.308, 3.884, 6.415], [3.04, 0.325, 12.06], [8.052, 0.687, 12.702], [9.495, 9.501, 8.832], [7.973, 9.884, 5.291], [5.726, 4.216, 5.692], [7.394, 2.097, 5.559], [3.8, 10.243, 7.52], [9.036, 2.861, 16.091], [7.485, 3.846, 7.608], [7.492, 6.05, 9.231], [7.238, 3.66, 5.996], [0.405, 1.994, 6.775], [0.754, 3.423, 10.333], [5.746, 4.159, 10.016], [1.698, 5.361, 7.762], [6.113, 8.46, 10.737], [2.68, 9.256, 8.143], [3.541, 3.542, 10.83], [3.28, 9.546, 11.112], [9.249, 1.729, 10.69], [7.784, 0.582, 7.621], [1.443, 4.853, 6.231], [3.001, 4.612, 5.721], [5.382, 1.114, 12.91], [8.394, 4.509, 5.217], [8.338, 4.94, 8.466], [3.43, 1.327, 7.416], [1.965, 6.646, 8.701], [0.536, 7.417, 8.758], [7.134, 6.636, 12.962], [4.382, 4.26, 8.019], [9.04, 4.082, 9.581], [0.031, 8.687, 7.888], [7.431, 8.528, 7.464], [2.468, 9.676, 9.718], [3.641, 10.362, 14.648], [6.434, 9.651, 14.392], [0.649, 3.451, 6.138], [0.347, 5.81, 5.428], [7.078, 9.389, 9.829], [4.195, 2.248, 6.328], [9.213, 5.822, 5.743], [9.158, 5.789, 7.37], [9.242, 1.802, 12.38], [9.852, 1.128, 5.895], [2.866, 8.247, 11.96], [7.535, 2.314, 16.109], [8.248, 0.815, 6.068], [3.086, 7.684, 8.082], [8.273, 8.459, 6.048], [10.147, 2.132, 8.171], [2.208, 6.719, 11.864], [4.297, 3.434, 9.451], [3.798, 1.894, 8.888], [6.754, 0.528, 13.668], [4.87, 9.45, 10.931], [5.462, 7.017, 10.247], [8.169, 1.709, 21.417], [4.246, 10.545, 22.117], [4.091, 1.713, 17.66], [2.972, 3.403, 23.315], [4.445, 6.866, 21.805], [6.812, 10.19, 19.561], [0.731, 7.206, 19.967], [2.547, 4.837, 19.319], [3.6, 6.73, 15.863], [0.273, 6.617, 15.695], [7.419, 1.138, 17.24], [1.865, 8.428, 23.061], [9.426, 10.846, 19.412], [0.077, 5.079, 21.622], [4.339, 3.333, 21.775], [6.799, 1.666, 22.953], [-0.592, 7.075, 21.605], [9.105, 5.165, 17.502], [1.535, 10.442, 19.003], [7.672, 1.416, 19.203], [1.625, 5.082, 22.924], [2.426, 10.383, 23.51], [7.994, 4.497, 21.143], [8.521, 8.623, 21.014], [9.507, 3.277, 21.882], [0.039, 3.332, 17.625], [5.044, 8.814, 22.606], [5.894, 6.653, 23.302], [2.831, 4.986, 21.279], [5.36, 5.051, 21.398], [1.014, 3.875, 15.717], [7.759, 10.187, 22.915], [0.171, 9.023, 22.152], [1.905, 5.613, 16.051], [0.049, 9.926, 15.6], [2.542, 8.682, 19.294], [7.809, 4.766, 19.072], [7.02, 8.287, 22.476], [6.282, 7.989, 17.544], [8.168, 3.336, 23.434], [9.135, 3.091, 19.155], [0.494, 3.412, 23.487], [0.596, 6.837, 23.366], [0.149, 1.42, 21.946], [3.556, 4.794, 17.479], [7.358, 8.328, 19.167], [1.457, 3.102, 19.164], [3.593, 6.703, 19.435], [9.256, 10.516, 21.353], [2.899, 8.456, 21.403], [9.036, 8.597, 17.934], [2.875, 1.415, 19.247], [5.183, 0.723, 23.692], [4.635, 6.857, 17.626], [3.869, 10.321, 19.978], [3.955, 3.348, 19.682], [8.665, 6.571, 19.62], [-0.307, 6.922, 18.176], [5.09, 3.488, 17.871], [5.961, 6.201, 13.926], [6.931, 4.979, 22.8], [6.171, 7.595, 20.719], [5.462, 1.604, 21.388], [1.141, 8.314, 17.727], [9.015, 3.321, 12.918], [5.693, 3.418, 23.283], [8.324, 6.712, 22.812], [2.849, 1.606, 21.439], [3.05, 6.694, 23.324], [0.031, 10.038, 17.55], [1.724, 1.802, 23.085], [6.544, 3.056, 19.192], [5.311, 10.237, 16.656], [1.916, 2.271, 11.693], [1.05, 1.442, 14.973], [4.421, 8.023, 14.012], [6.864, 8.056, 12.119], [3.8, 8.687, 17.793], [9.738, 5.218, 11.627], [0.586, 1.511, 17.203], [10.212, 8.218, 14.158], [1.129, 5.377, 17.93], [4.783, 4.113, 12.941], [6.026, 5.411, 18.332], [8.623, 6.581, 13.553], [6.968, 1.714, 14.754], [9.22, 4.88, 15.078], [0.71, 6.911, 12.392]]}, "run_times": ["melt and quench of 2 cells with the learned potential PET-MAD, 64 runs (160 atoms): 1,929 to 5,325 s each on 4 vCPUs (AMD EPYC, Intel Xeon).", "r²SCAN relaxation, 127 runs (160 atoms): 106 to 887 s each on 16 vCPUs (AMD EPYC, Intel Xeon).", "HSE06 single point, 4 runs (160 atoms): 398 to 723 s each on 16 vCPUs (AMD EPYC, Intel Xeon)."]}